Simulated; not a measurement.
{"formula": "CaPbSn2Cl8", "space_group": "P-1", "property": "electric field gradients and quadrupole couplings", "method": {"name": "r²SCAN+rVV10", "program": "dft", "known_error": "In our tests on 74 crystals, 83 quadrupole couplings of various elements lay typically 10% from the measured ones, and within 25% four times in five, though small ones can be far off."}, "notes": ["The gradients are for atoms at rest. Vzz is the tensor's principal value of largest size. A coupling is the size of eQVzz/h, for the isotope's tabulated quadrupole moment Q (Stone, IAEA, INDC(NDS)-0833, 2021). A site's number counts its element's sites in the structure's order.", "Spin–orbit coupling is left out, which can move the gradients at and beside Pb and Sn. In our tests it moved some heavy elements' by next to nothing, and Bi's in Bi₂Se₃ by over half.", "We haven't compared a gradient at Pb with measurement, so the known error doesn't cover it.", "The remaining notes are on the crystal's structure and ground state.", "Without spin–orbit coupling, the gap in r²SCAN+rVV10 of a halide of Tl or Pb is typically about 10% too narrow.", "With spin–orbit coupling a gap in r²SCAN+rVV10 is usually too narrow, so it needn't be nearer the real one than the gap without."], "caution": "Some of these results are doubtful; see the notes after them.", "values": {"sites": {"Ca": {"Vzz_1e21_V_per_m2": -1.18, "asymmetry": 0.92, "isotope": "43Ca", "quadrupole_coupling_size_MHz": 1.17, "highest_NQR_line_MHz": 0.228}, "Pb": {"Vzz_1e21_V_per_m2": 10.6, "asymmetry": 0.44}, "Sn": {"Vzz_1e21_V_per_m2": -7.44, "asymmetry": 0.39}, "Cl1": {"Vzz_1e21_V_per_m2": -7.65, "asymmetry": 0.56, "Vzz_axis": "at 90° to its shortest bond (to Ca)", "isotope": "35Cl", "quadrupole_coupling_size_MHz": 15.1, "highest_NQR_line_MHz": 7.94}, "Cl2": {"Vzz_1e21_V_per_m2": -6.27, "asymmetry": 0.55, "Vzz_axis": "at 65° to its shortest bond (to Ca)", "isotope": "35Cl", "quadrupole_coupling_size_MHz": 12.4, "highest_NQR_line_MHz": 6.49}, "Cl3": {"Vzz_1e21_V_per_m2": 9.22, "asymmetry": 0.6, "Vzz_axis": "towards a neighbouring Sn", "isotope": "35Cl", "quadrupole_coupling_size_MHz": 18.2, "highest_NQR_line_MHz": 9.64}, "Cl4": {"Vzz_1e21_V_per_m2": 10.0, "asymmetry": 0.52, "Vzz_axis": "at 13° to its shortest bond (to Sn)", "isotope": "35Cl", "quadrupole_coupling_size_MHz": 19.8, "highest_NQR_line_MHz": 10.3}}}, "structure": {"cell": {"a": 5.962, "b": 6.676, "c": 8.828, "alpha": 89.32, "beta": 90.2, "gamma": 89.88}, "sites": [["Ca", "1a", 0, 0, 0], ["Pb", "1b", 0, 0, 0.5], ["Sn", "2i", 0.5282, 0.4966, 0.7549], ["Cl", "2i", 0.2076, 0.8092, 0.7636], ["Cl", "2i", 0.2721, 0.8878, 0.2402], ["Cl", "2i", 0.2559, 0.3353, 0.9548], ["Cl", "2i", 0.2605, 0.3534, 0.5464]], "relaxed_in": "r²SCAN+rVV10", "starting_structure": "a calculated one from the Alexandria database"}, "ground_state": {"method": "r²SCAN+rVV10", "program": "dft", "energy_above_hull_meV_per_atom": 51, "magnetic_order": "none"}, "notes_on_the_results": {"notes": ["By Löwdin's projections, Cl1's p orbital along the axis of Vzz holds 1.93 electrons, and the two across it 1.78 each on average; Cl3's p orbital along the axis of Vzz holds 1.71 electrons, and the two across it 1.89 each on average; Cl4's p orbital along the axis of Vzz holds 1.68 electrons, and the two across it 1.89 each on average. These counts move charge from anions to cations, so they compare only between sites with like neighbours, and to about 0.03 electron. In our tests such counts followed large changes of a gradient, but not always those of about 10%.", "Where the asymmetry is near 1, Vzz's sign and axis say little."]}, "run_times": {"this_property": ["r²SCAN+rVV10 single point with electric field gradients (12 atoms, 120 k-points): 7 s on 16 vCPUs (AMD EPYC).", "r²SCAN+rVV10 single point (12 atoms, 120 k-points): 25 s on 16 vCPUs (Intel Xeon).", "Together these used 8.5 vCPU-minutes."]}}